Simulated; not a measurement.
{"formula": "LiCaBi", "space_group": "P-62m", "property": "refractive index and optical absorption", "method": {"name": "r²SCAN with spin–orbit coupling, by independent particles, with the shift that would give HSE06's gap without the coupling, and without excitons, local fields or phonons", "program": "dft", "known_error": "In our tests it missed 15 measured gaps of compounds of Tl, Pb or Bi by 0.4 eV on average, mostly too low, and eight refractive indices were 4% too high."}, "notes": ["Each transition is smeared by 0.1 eV, which limits how well an onset is placed.", "The remaining notes are on the crystal's structure and ground state.", "The ground state's two gaps alone don't show whether spin–orbit coupling has inverted the bands.", "Without spin–orbit coupling, the gap in r²SCAN+rVV10 of a compound of Pb, Bi or Po can be far wider than the real one, as it is in PbTe and Bi₂Te₃.", "With spin–orbit coupling a gap in r²SCAN+rVV10 is usually too narrow, unless the bands are inverted, so it needn't be nearer the real one than the gap without."], "caution": "Some of these results are doubtful; see the notes after them.", "values": {"refractive_index_at_long_wavelengths": 3.31, "electronic_permittivity": 10.9, "refractive_index_at_589_nm": 4.48, "refractive_index_at_589_nm_by_polarisation": {"across c": 4.58, "along c": 4.3}, "birefringence_at_long_wavelengths": 0.011, "birefringence_at_589_nm": 0.286, "abbe_number": null, "onset_of_direct_absorption_at_1_per_μm_eV": 1.2, "onset_above_band_gap_eV": 0.53, "onset_of_direct_absorption_at_10_per_μm_eV": 1.91, "direct_absorption_at_589_nm_per_μm": 20, "efficiency_of_an_ideal_solar_cell_0.5_μm_thick_by_direct_absorption_percent": 17.3}, "structure": {"cell": {"a": 7.661, "c": 4.626}, "sites": [["Li", "3f", 0.2365, 0, 0], ["Ca", "3g", 0.5748, 0, 0.5], ["Bi", "1b", 0, 0, 0.5], ["Bi", "2c", "1/3", "2/3", 0]], "relaxed_in": "r²SCAN+rVV10", "starting_structure": "a calculated one from the Open Quantum Materials Database"}, "ground_state": {"method": "r²SCAN+rVV10", "program": "dft", "energy_above_hull_meV_per_atom": 6, "magnetic_order": "none"}, "notes_on_the_results": {"notes": ["Every transition is moved up by 0.09 eV, which without the coupling would make the least direct gap 1.19 eV, as in HSE06. The coupling narrows r²SCAN's least direct gap by 0.52 eV, to 0.58 eV, which the shift makes 0.67 eV. It narrows r²SCAN's band gap by 0.52 eV, and the same change turns the 1.19 eV in HSE06 into 0.67 eV.", "Direct absorption that is under 1 per μm, but can still matter in a thick piece, begins at the least direct gap of 0.67 eV.", "Some polarisation reaches 1 per μm at 0.72 eV, and at 1.41 eV all of them do, a spread of 0.68 eV. By axis, it is first reached at 1.41 eV across c and 0.72 eV along c.", "Up to 8 eV, the mean ε₂, smoothed by 0.1 eV, has peaks of 14 at 2.4 eV, 16 at 3.1 eV and 3.2 at 7.5 eV.", "Light of 589 nm lies above the direct gap, so the index there is the real part of a complex one, which we haven't tested and which can change fast with the wavelength. The mean index doesn't rise from 656 nm to 486, where it is 4.29 and 3.66, so it has no Abbe number.", "Sunlight (AM1.5G) offers 61.1 mA/cm² above the band gap of 0.67 eV, of which a film 500 nm thick on a mirror, with no reflection at its front, absorbs 48.2. With only the radiative loss of a perfect absorber with that gap, a film's efficiency would be 17.3%.", "Without the coupling, by the same functional and shift, absorption would reach 1 per μm at 1.35 eV, which is 0.16 eV above its band gap of 1.19 eV; the spread between polarisations would be 0.67 eV; at 589 nm the absorption would be 4.3 per μm and the index 4.29; a film's efficiency would be 26.1%.", "The coupling could be strong enough here to have inverted the bands, which this crystal's symmetry wouldn't show. If it has, this isn't an ordinary insulator's spectrum.", "The remaining notes are on the crystal's structure and ground state.", "The crystal lies 6 meV per atom above another structure of this formula, one from the Materials Project in space group Pnma."]}, "run_times": {"this_property": ["r²SCAN single point, 2 runs (9 atoms): 6 s (45 k-points) and 23 s (200 k-points) on 4 vCPUs (Intel Xeon).", "r²SCAN single point with band energies, 2 runs (9 atoms, 45 k-points): 9 s (bands at 3 k-points) and 26 s (bands at 47 k-points) on 4 vCPUs (Intel Xeon).", "HSE06 single point with band energies (9 atoms, 96 k-points, bands at 1 k-point): 41 s on 16 vCPUs (Intel Xeon).", "r²SCAN+SOC single point with band energies (9 atoms, 45 k-points, with a search for the band edges over many further k-points): 16 s on 16 vCPUs (Intel Xeon).", "r²SCAN+SOC ground state and band symmetries (9 atoms, 96 k-points): 49 s on 16 vCPUs (Intel Xeon).", "r²SCAN+SOC single point with independent-particle optics (9 atoms, 200 k-points, 12,800-point k-mesh for the optics, 200 bands): 8.6 min on 16 vCPUs (Intel Xeon).", "r²SCAN single point with independent-particle optics (9 atoms, 200 k-points, 12,800-point k-mesh for the optics, 100 bands): 2.3 min on 16 vCPUs (Intel Xeon).", "r²SCAN single point with independent-particle optics (9 atoms, 96 k-points, 100 bands, k·p interpolation between the k-points): 80 s on 4 vCPUs (Intel Xeon).", "Together these used 3.5 vCPU-hours."]}}